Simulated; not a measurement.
{"formula": "Ca3Sc2TaN6", "space_group": "C2/m", "property": "relaxed structure and formation energy", "method": {"name": "r²SCAN", "program": "dft", "known_error": "On compounds other than oxides and halides in our tests, it missed measured formation enthalpies by 0.06 eV per atom and volumes by 1.6% on average. Its competing phases and elements may have used any of our builds. Put on one zero, their energies agreed within 0.13 meV per atom in nine of ten, but about one magnetic run in fifty ended in another state."}, "notes": ["A learned potential took the relaxation's first steps, and DFT finished it. No distortion of lower symmetry was looked for, except any that an order of spins or orbitals brings, so the crystal may be unstable against one.", "The values with spin–orbit coupling rest on a further run, with no atom moved. All the others leave it out.", "The hull is built from a list of measured and predicted phases of these elements, in the same method. Most of those were relaxed by a learned potential and then loosely by DFT, which in a few left the potential's cell as it was.", "In our tests the cohesive energies of 22 transition metals missed by 0.4 eV per atom on average, and a compound carries its elements' errors in proportion.", "The states at the Fermi level are averaged over about 0.1 eV.", "A label such as Ca1 counts that element's sites, in the structure's order.", "The formation energy is relative to fcc Ca, hcp Sc (ferromagnetic in r²SCAN, unlike the real metal; the moments lower that metal by about 40 meV per Sc atom), bcc Ta and N₂ molecules.", "Our list of phases has no other structure of this formula, so none was compared."], "values": {"formation_energy_eV_per_atom": -1.552, "energy_above_hull_meV_per_atom": 70, "cohesive_energy_eV_per_atom": 5.8, "band_gap_eV": 0.0, "states_at_fermi_level_per_eV_per_atom": 0.39, "unenhanced_sommerfeld_coefficient_mJ_per_K2_per_mol_of_atoms": 0.91, "density_g_per_cm3": 5.2, "volume_Å3_per_atom": 12.64, "magnetic_order": "none", "formation_energy_with_spin_orbit_eV_per_atom": -1.551, "band_gap_with_spin_orbit_eV": 0.0, "states_at_fermi_level_with_spin_orbit_per_eV_per_atom": 0.39, "dimensions_of_bonding": 3, "is_polar": false, "nearest_neighbours_Å": {"Ta–N": 2.14, "Sc–N": 2.25, "Ca–N": 2.42}, "neighbours": {"Ca1": "6 N (4 at 2.42 and 2 at 2.53 Å) [CaN₆ octahedron, angles 79 to 101°]", "Ca2": "6 N (2 at 2.42, 2 at 2.43 and 2 at 2.52 Å) [CaN₆ octahedron, angles 79 to 98°]", "Sc": "6 N (2 at 2.25 and 4 at 2.26 Å), 3 Sc at 3.25 Å and 3 Ta at 3.25 Å [ScN₆ octahedron, angles 82 to 95°]", "Ta": "6 N at 2.14 Å and 6 Sc at 3.25 Å [TaN₆ octahedron]", "N1": "1 Ta at 2.14 Å, 2 Sc at 2.25 Å and 3 Ca (2 at 2.43 and 1 at 2.53 Å)", "N2": "1 Ta at 2.14 Å, 2 Sc at 2.26 Å and 3 Ca (2 at 2.42 and 1 at 2.52 Å)"}, "shortest_distances_of_other_pairs_Å": {"Ca–Ca": 3.24, "Ca–Sc": 3.34, "Ca–Ta": 3.34}, "lowest_mixture_of_other_formulas": [{"formula": "Ca2TaN3", "space_group": "Cmc2_1", "share_of_atoms": 0.375, "formation_energy_eV_per_atom": -1.48, "structure_is_by_analogy": true}, {"formula": "ScN", "space_group": "Fm-3m", "share_of_atoms": 0.333, "formation_energy_eV_per_atom": -2.18, "structure_is_from": "the Materials Project"}, {"formula": "Ca5TaN5", "space_group": "Pbcm", "share_of_atoms": 0.229, "formation_energy_eV_per_atom": -1.311, "structure_is_by_analogy": true}, {"formula": "CaN2", "space_group": "I4/mmm", "share_of_atoms": 0.062, "formation_energy_eV_per_atom": -0.648, "structure_is_from": "the Materials Project"}], "energy_above_that_mixture_meV_per_atom": 70}, "structure": {"cell": {"a": 5.628, "b": 9.75, "c": 5.84, "beta": 108.78}, "sites": [["Ca", "2a", 0, 0, 0], ["Ca", "4g", 0, 0.3321, 0], ["Sc", "4h", 0, 0.1664, 0.5], ["Ta", "2d", 0, 0.5, 0.5], ["N", "4i", 0.254, 0, 0.7126], ["N", "8j", 0.2297, 0.3414, 0.7133]], "relaxed_in": "r²SCAN", "before_relaxation": {"source": "a calculated one from the Alexandria database", "space_group": "C2/m", "cell": {"a": 5.66, "b": 9.802, "c": 5.87, "beta": 108.79}, "sites": [["Ca", "2a", 0, 0, 0], ["Ca", "4g", 0, 0.3322, 0], ["Sc", "4h", 0, 0.1665, 0.5], ["Ta", "2d", 0, 0.5, 0.5], ["N", "4i", 0.2536, 0, 0.7128], ["N", "8j", 0.2299, 0.3412, 0.7136]]}}, "notes_on_the_results": {"notes": ["Through its 6 N, each Ca shares edges with 6 Ca, 4 Sc and 2 Ta, and corners with 4 Sc and 2 Ta. Through its 6 N, Sc shares edges with 6 Ca, 3 Sc and 3 Ta, and corners with 6 Ca. Through its 6 N, Ta shares edges with 6 Ca and 6 Sc, and corners with 6 Ca.", "No lower state came from starting with parallel spins.", "Its Fermi level lies about 0.6 eV below a gap of about 1.1 eV, with 1 hole between them for every 12 atoms."]}, "run_times": {"relaxation_and_ground_state": ["The learned potential PET-MAD, first guess at the structure, which DFT may not use (12 atoms): 11 s on 4 vCPUs (AMD EPYC).", "r²SCAN single point, 2 runs (12 atoms): 15 s (63 k-points, spin-polarised) and 20 s (288 k-points, light settings) on 4 vCPUs (AMD EPYC).", "r²SCAN single point, 3 runs (12 atoms): from 9 s (288 k-points, spin-polarised, light settings) to 15 s (648 k-points) on 16 vCPUs (AMD EPYC), summing to 36 s.", "r²SCAN relaxation (12 atoms, 256 k-points, 5 steps): 15 s on 16 vCPUs (AMD EPYC).", "r²SCAN single point with band energies (12 atoms, 288 k-points, bands at 454 k-points): 24 s on 16 vCPUs (AMD EPYC).", "r²SCAN single point with density of states (12 atoms, 5×5×5 k-mesh, 10×10×10 k-mesh for the density of states): 12 s on 16 vCPUs (AMD EPYC).", "r²SCAN+SOC single point with density of states (12 atoms, 5×5×5 k-mesh, 10×10×10 k-mesh for the density of states): 42 s on 16 vCPUs (AMD EPYC).", "Together these used 37 vCPU-minutes."]}}